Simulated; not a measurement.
{"formula": "V2O5", "space_group": "Pmmn", "property": "point defect", "of": {"defect": "V vacancy"}, "method": {"name": "r²SCAN+rVV10 supercell at one k-point, searched from several starting structures in PBEsol, corrected for its size, and set against HSE06's band edges", "program": "VASP 6.6.1, with our DFT code for the band edges and the permittivity, and pydefect 0.10.1 for the correction", "known_error": "This sort of defect wasn't checked systematically, but donors' levels deeper than 0.1 eV were 0.4 eV from measured ones on average, and anion vacancies' 0.6 eV; formation energies were 0.5 eV off for Schottky and Frenkel pairs, nearly all in halides, and a like calculation of neutral oxygen vacancies was 0.8 eV off."}, "notes": ["Charges from +3 to −5 were calculated, in a supercell of 112 atoms whose images lie 11.0 Å apart. There, at one mean-value k-point, away from Γ, VASP relaxed 69 defect structures with PBEsol, and then, with r²SCAN+rVV10, the best at each charge that the defect held. A relaxation stops, often at its first step in the second functional, once it is predicted to gain under 4 meV more in the first or 8 meV in the second, and that gain is counted. One that runs out of steps may have up to 50 meV left. The size correction (after Kumagai and Oba) uses a static permittivity of 5 to 27 by axis.", "O₂ is taken as no richer than at 1000 K and 1 bar, and all else is at 0 K.", "The remaining notes are on the crystal's structure and ground state.", "A real form can lie above another if it is made at high pressure or temperature. DFT can also misrank two forms, as r²SCAN puts rutile above anatase, and hcp Co above bcc.", "In our tests on thirteen oxides of pentavalent V, the gap in r²SCAN was from 13% narrower than the measured one to 30% wider, and more often wider."], "caution": "Some of these results are doubtful; see the notes after them.", "values": {"host_band_gap_eV": 3.26, "growth_for_these_energies": {"favours_the_defect": "most", "chemical_potentials_from_elements_at_0_K_eV": {"V": -5.98}, "in_equilibrium_with": ["solid V₃O₇ from the Materials Project"]}, "unpaired_electrons": {"+3": 0, "+2": 1, "+1": 0, "0": 1, "-1": 2, "-2": 1}}, "structure": {"origin_choice": 2, "cell": {"a": 3.535, "b": 11.564, "c": 4.222}, "sites": [["V", "4e", 0.25, 0.1018, 0.1118], ["O", "2a", 0.25, 0.25, 1.0064], ["O", "4e", 0.25, 0.1032, 0.4852], ["O", "4e", 0.25, 0.5687, 0.9962]], "relaxed_in": "r²SCAN+rVV10", "starting_structure": "a calculated one from the Materials Project"}, "ground_state": {"method": "r²SCAN+rVV10", "program": "our DFT code", "energy_above_hull_meV_per_atom": 13, "magnetic_order": "none"}, "notes_on_the_results": {"notes": ["Aligned by the mean electrostatic potential, HSE06's valence-band top lies 0.66 eV below r²SCAN+rVV10's, and its conduction-band bottom 0.59 eV above r²SCAN+rVV10's, whose gap is 2.01 eV with the supercell's settings. Unless it is said below, a deep level stays put while those edges move, so its depth changes by that edge's shift.", "With r²SCAN+rVV10, VASP also ran the states that are stable or nearly so in a larger supercell, of 224 atoms whose images lie 14.3 Å apart, but not every run there finished and came to rest. So they all keep the first cell's energies.", "At a charge of −2, with one unpaired electron and 91% of the atoms' spin on two O and one V, one O atom nearby moves 1.2 Å, and then has 1 O at 1.29 Å. At a charge of −1, with two unpaired electrons and 94% of the atoms' spin on two O, one O atom nearby moves 1.2 Å, and then has 1 O at 1.22 Å. At a charge of 0, with one unpaired electron and 83% of the atoms' spin on two O, one O atom nearby moves 1.8 Å, into the empty site, and then has 2 O at 1.33 to 1.41 Å. At a charge of +2, with one unpaired electron and 77% of the atoms' spin on two O, one O atom nearby moves 2.1 Å towards the site, and then has 1 O at 1.31 Å, while one other O atom moves 1.5 Å, and 4 atoms have between them formed 3 O–O bonds of 1.31 to 1.47 Å. At a charge of +3, one O atom nearby moves 2.1 Å towards the site, and then has 1 O at 1.29 Å, while one other O atom moves 1.5 Å, and 4 atoms have between them formed 3 O–O bonds of 1.29 to 1.45 Å.", "At a charge of +1 it or the atoms near it can rearrange, but the best such structure that was found misses being stable by 0.11 eV where it comes nearest: one O atom nearby moves 1.4 Å towards the site, and then has 2 O at 1.32 to 1.55 Å, while 2 other O atoms move 0.9 to 1.1 Å towards the site, and 4 atoms have between them formed 3 O–O bonds of 1.32 to 1.55 Å.", "At a charge of 0 the defect can capture an electron from the conduction-band bottom, which frees 1.95 eV. Its luminescence isn't settled, since with the atoms held the charge of −1 didn't stay on the defect, so these numbers are only for information. The atoms then move, by 6.9 amu^½ Å in mass-weighted distance, and give 1.62 eV to phonons, so the emission peaks at 0.33 eV. Of that relaxation, 0.11 eV is the correction for the cell's size, mostly for the ions' polarisation beyond it. The motion and its forces are only those within the cell. By the forces that set off that motion, the phonons' mean energy is 10 meV, and so the Huang–Rhys factor is 168. That makes the band 0.29 eV wide at half its height in the cold, and 0.69 eV at 300 K. The two states' parabolas cross 0.02 eV up, which is the classical barrier to capture without light. Any error in HSE06's gap passes into these energies.", "At a charge of −3 or above, the vacancy's holes can bond the anions around it in many ways. So further starting structures brought those anions together, or moved one towards the empty site. The most promising new structures, if any, were also relaxed in r²SCAN+rVV10, and count where it finds them clearly lower. A still lower one isn't ruled out. That near the valence-band top, and at so high a charge, (+3/+2) may not lie in the gap at all, given the error of the correction for the cell's size. Not every starting structure settled in the search for a distortion that traps a hole at a charge of −3, so a lower state at a charge of −2 may have been missed.", "The closed shell at a charge of +1 came out unstable beside a stable open one, from whose structure it wasn't started. So a lower form or spin of it may have been missed, and its energy and levels aren't settled. That charge may be the lowest in mid-gap, so the energy there isn't settled.", "These numbers aren't settled, and are only for information. The charges that came out stable are +3, +2, 0, −1 and −2. With the Fermi level at the valence-band top, the formation energy came out at 4.43 eV at a charge of +1. Counted from the valence-band top, the runs put the level (+2/0) at 1.10 eV. In mid-gap the formation energy came out at 5.10 eV.", "The size correction reaches 2.4 eV, so the energy at a charge of −4 and −5 is less sure. The level (+3/+2) lies inside r²SCAN's own valence band, and would leave the gap if it moved with that edge to HSE06's. By this method, the last hole at a charge of +3 is bound hardly more deeply, if at all, than one that traps itself in the perfect crystal, which gains 0.38 eV with its self-interaction avoided. So it may belong or pass to the host, and that charge may not be stable. Each charge's spin was chosen at a k-point that splits degenerate levels, and in PBEsol unless another came close there, so a higher one may be the true one. Only the nearest neighbours are listed, so longer bonds may be left out. In such a compound of V, HSE06's gap may be too wide as well as too narrow, and the levels' depths err with it. The edges' error also passes into the formation energies of charged states, and of those with a shallow or localised carrier.", "The remaining notes are on the crystal's structure and ground state.", "The crystal's relaxation moved far from the starting structure.", "The crystal lies 13 meV per atom above another structure of this formula, one from our own calculations in space group P4/n."]}, "run_times": {"this_property": ["Our DFT code, r²SCAN single point, 2 runs (14 atoms): 8 s (48 k-points) and 14 s (224 k-points) on 4 vCPUs (AMD EPYC).", "Our DFT code, r²SCAN single point with band energies (14 atoms, 48 k-points, bands at 97 k-points): 6 s on 16 vCPUs (AMD EPYC).", "Our DFT code, r²SCAN single point with band energies, 3 runs (14 atoms): from 8 s (48 k-points, bands at 8 k-points) to 13 s (120 k-points, bands at 4 k-points) on 4 vCPUs (AMD EPYC), summing to 31 s.", "Our DFT code, HSE06 single point with band energies (14 atoms, 64 k-points, bands at 3 k-points): 50 s on 16 vCPUs (AMD EPYC).", "Our DFT code, r²SCAN DFPT Γ-point phonons, permittivity and Born charges with their ground state (14 atoms, 100 k-points, further k-points of its own for the field's response): 26 s on 16 vCPUs (AMD EPYC).", "pydefect, finite-size charge corrections, 82 runs: 2 to 4 s each on 4 vCPUs, summing to 3.9 min.", "Its runs, timed or not, include those on the perfect crystal, and any on an element, but not those behind its hull of competing phases."]}}